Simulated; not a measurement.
{"formula": "CaMgIn4", "space_group": "Immm", "property": "plasma frequency and Fermi velocity", "method": {"name": "r²SCAN", "program": "The DFT code and BoltzTraP2 26.3.1", "known_error": "In our tests on 28 metals, its plasma frequencies missed the measured ones by 13% in the median and were mostly too high, most of all in the magnets Fe and FeSn, at 1.7 and 2.6 times the measured."}, "notes": ["BoltzTraP2 interpolated the bands from 231 irreducible k-points. The sums over the Fermi surface are at 300 K, without spin–orbit coupling. The plasma frequency is Drude's, unscreened. All electrons are taken to have one mean free path λ, which isn't calculated. Correlations that make electrons heavier are left out."], "values": {"plasma_frequency_eV": 4.79, "rms_fermi_velocity_1e5_m_per_s": 8.16, "resistivity_times_mean_free_path_1e-16_ohm_m2": 18.8, "lowest_plasma_frequency_eV": 4.32, "highest_plasma_frequency_eV": 5.25, "resistivity_times_mean_free_path_along_best_axis_1e-16_ohm_m2": 16.1, "resistivity_times_mean_free_path_along_worst_axis_1e-16_ohm_m2": 22.4}, "structure": {"cell": {"a": 4.707, "b": 7.502, "c": 8.91}, "sites": [["Ca", "2a", 0, 0, 0], ["Mg", "2d", 0.5, 0, 0.5], ["In", "8l", 0, 0.2016, 0.3367]], "relaxed_in": "r²SCAN", "starting_structure": "a calculated one from the Alexandria database"}, "ground_state": {"method": "r²SCAN", "program": "dft", "energy_above_hull_meV_per_atom": 43, "magnetic_order": "none"}, "notes_on_the_results": {"notes": ["The plasma frequency is 5.25 eV along c, 4.76 along a and 4.32 along b, with a root mean square of 4.79. On their own k-mesh, these sums have 0.35 states per eV and atom at the Fermi level.", "The resistivity times λ is 16.1 × 10⁻¹⁶ Ω m² along c, 18.8 along a and 22.4 along b, with a harmonic mean of 18.8."]}, "run_times": {"this_property": ["r²SCAN single point with band energies (6 atoms, 288 k-points, bands at 98 k-points): 9 s on 4 vCPUs (AMD EPYC).", "r²SCAN single point with band energies, 2 runs (6 atoms, 288 k-points): 6 s (bands at 320 k-points) and 12 s (bands at 231 k-points) on 16 vCPUs.", "BoltzTraP2, band interpolation and Boltzmann transport, 2 runs (6 atoms, 5 bands): 11 s (98 irreducible k-points) and 12 s (231 irreducible k-points) on 4 vCPUs (AMD EPYC).", "Together these used 6.9 vCPU-minutes."]}}